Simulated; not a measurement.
{"formula": "CaPt2In", "space_group": "P6_3/mmc", "property": "Bader charges", "method": {"name": "r²SCAN, with Bader's analysis of the density", "program": "our DFT code", "known_error": "In our tests on over 100 crystals, our DFT code's and VASP's mean charges of an element differed by 0.01 e in the median, and by about 0.3 e at most, in perchlorates, where our DFT code's match a calculation with all the electrons."}, "notes": ["A Bader charge is not an oxidation state: in a salt it's usually smaller, and in an alloy it also counts how the atoms share the space.", "Our own script averages the atoms' charges, and gives any maximum of the density on a bond between two like atoms of a non-metal or metalloid to those atoms.", "Electrons between the atoms, as in an electride, count as an atom's unless the density has a maximum there.", "The values leave out spin–orbit coupling."], "values": {"mean_charges_e": {"Ca": 1.41, "Pt": -1.05, "In": 0.69}, "mean_basin_volumes_Å3": {"Ca": 12.7, "Pt": 24.9, "In": 18.9}}, "structure": {"cell": {"a": 4.562, "c": 9.024}, "sites": [["Ca", "2c", "1/3", "2/3", 0.25], ["Pt", "4f", "1/3", "2/3", 0.5873], ["In", "2a", 0, 0, 0]], "relaxed_in": "r²SCAN", "starting_structure": "a calculated one from the Alexandria database"}, "ground_state": {"method": "r²SCAN", "program": "our DFT code", "energy_above_hull_meV_per_atom": 84, "magnetic_order": "none"}, "run_times": {"this_property": ["Our DFT code, r²SCAN single point with Bader charges (8 atoms, 726 k-points): 17 s on 4 vCPUs (AMD EPYC)."]}}